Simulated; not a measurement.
{"material": "amorphous Ge₃₈As₃₁Se₃₁", "nominal_atomic_percent": {"As": 31.0, "Ge": 38.0, "Se": 31.0}, "how_its_cells_were_made": "A learned potential (a NEP) cooled 6 melts of about 100 atoms (starting temperature 1200 K) at 0.7 K/ps, under 0.3 GPa, and another, PET-MAD, annealed them. VASP, in r²SCAN+rVV10 without spin, then relaxed each glass's atoms and volume at 0 K. The melts were cooled under a load, which was chosen to bring six trial glasses near their measured densities. So fast a quench leaves more disorder than a real glass has, and the composition may really crystallise or unmix.", "cell": "Number 5 of 6. One cell's values scatter about the glass's.", "atoms_in_the_cell": {"As": 30, "Ge": 37, "Se": 30}, "structure": {"method": "A learned potential's quench, last relaxed in r²SCAN+rVV10 by our DFT code.", "cubic_cell_side_angstrom": 13.545, "positions_angstrom": {"As": [[2.87, 0.07, 5.07], [1.04, 3.29, 0.3], [3.57, 5.23, 11.23], [3.71, 10.0, 6.89], [10.97, 0.72, 10.0], [6.39, 11.37, 4.75], [11.46, 2.16, 2.37], [9.46, 4.63, 7.49], [3.92, 1.21, 12.53], [7.67, 5.51, 11.28], [3.37, 1.34, 1.45], [11.55, 1.22, 0.07], [13.2, 10.02, 5.97], [12.03, 7.41, 3.38], [7.02, 13.46, 0.78], [0.01, 12.28, 6.79], [11.12, 8.03, 7.07], [9.11, 0.67, 8.31], [13.52, 1.11, 3.27], [9.38, 3.76, 11.1], [9.4, 7.85, 10.71], [4.44, 9.92, 4.4], [0.86, 2.58, 9.89], [7.21, 13.48, 9.79], [0.95, 7.81, 3.25], [1.14, 7.29, 5.68], [1.04, 0.16, 10.3], [11.14, 5.05, 0.57], [9.07, 3.88, 1.21], [12.33, 6.36, 5.65]], "Ge": [[5.57, 1.0, 2.45], [10.5, 10.08, 10.43], [7.37, 11.08, 9.22], [5.11, 8.26, 13.23], [3.16, 12.45, 1.39], [2.56, 12.21, 7.04], [9.25, 1.98, 12.94], [9.05, 13.44, 11.42], [6.17, 10.57, 7.08], [10.69, 7.08, 12.77], [3.0, 3.16, 4.27], [11.52, 9.75, 4.11], [8.5, 2.94, 8.99], [9.01, 8.1, 5.7], [12.5, 0.59, 5.46], [2.44, 10.49, 11.87], [10.44, 6.5, 8.85], [2.9, 5.42, 8.89], [0.81, 10.24, 3.76], [2.4, 3.12, 11.8], [7.76, 5.67, 0.17], [12.67, 12.56, 9.13], [5.36, 11.59, 0.64], [2.81, 11.6, 3.65], [7.98, 2.6, 4.63], [3.79, 4.87, 2.31], [5.32, 13.54, 4.72], [5.73, 4.1, 10.95], [3.29, 9.11, 9.39], [11.94, 3.48, 10.29], [7.55, 4.9, 5.81], [9.56, 0.92, 3.46], [6.77, 9.41, 11.18], [1.01, 7.04, 12.56], [12.37, 3.4, 12.78], [2.88, 5.53, 5.32], [11.03, 3.92, 5.6]], "Se": [[12.49, 5.83, 9.83], [9.49, 11.25, 12.32], [9.2, 9.97, 4.26], [12.54, 11.13, 2.47], [4.92, 11.25, 11.84], [1.49, 5.53, 1.1], [4.26, 6.7, 3.73], [6.04, 9.59, 1.63], [12.57, 8.41, 13.41], [4.43, 5.84, 7.15], [6.12, 3.25, 8.78], [2.1, 3.34, 8.02], [1.56, 7.4, 9.03], [5.29, 7.85, 9.89], [8.77, 12.58, 2.15], [9.61, 10.79, 8.32], [8.9, 6.24, 4.22], [0.63, 3.33, 3.99], [8.84, 7.74, 0.68], [5.34, 5.84, 0.5], [12.87, 10.42, 10.21], [6.41, 3.18, 2.86], [10.4, 13.09, 5.23], [12.27, 2.32, 7.06], [1.4, 12.18, 13.42], [2.62, 8.73, 0.14], [6.57, 1.36, 6.17], [6.9, 8.23, 6.78], [5.99, 2.42, 12.61], [3.06, 13.11, 9.21]]}}, "density": {"method": "The volume that VASP's r²SCAN+rVV10 gave after the learned potential's quench.", "known_error": "It was about 4% under the measured density in 32 chalcogenide glasses and films.", "g_per_cm3": 4.88}, "thermal_conductivity": {"method": "Calculated by the harmonic theory of Allen and Feldman, in r²SCAN+rVV10 without spin, by our plane-wave PAW DFT code. That relaxed the cell's atoms again at its volume, to 0.003 eV/Å, and found its force constants by perturbation theory, at 300 eV and Γ. They were interpolated to 4×4×4 wavevectors, with the long-ranged forces of the Born charges. A mode's diffusivity sums its couplings to the others by the heat flux, and we gave that sum's delta function a Gaussian's standard deviation of 0.48 meV, which is four spacings of the lower half of the modes. The modes have Bose–Einstein statistics, and the structure is frozen at every temperature. Anharmonicity, the long free paths of sound waves, any electrons' heat and a film's interfaces are left out.", "known_error": "It usually reads low, and it failed its check on changes. For about 35 chalcogenide glasses and films at room temperature, it gave a median of about 0.75 of the measured value, and 0.6 to 1.15 for eight in ten. Most bulk selenides read about 0.7, as did Ge₂Sb₂Te₅, the best-measured film, while one laboratory's films and two Te-rich glasses mostly read high. It followed the changes among bulk Ge–Ga–Se glasses, but among like tellurides it did worse than assuming none. Other temperatures are unchecked, and many such glasses soften or crystallise below 600 K.", "at_300_k_w_per_m_k": 0.212, "along_x_y_and_z_at_300_k_w_per_m_k": [0.22, 0.22, 0.196], "by_temperature_w_per_m_k": {"100 K": 0.187, "150 K": 0.201, "200 K": 0.207, "250 K": 0.21, "300 K": 0.212, "400 K": 0.214, "500 K": 0.215, "600 K": 0.215}}, "dielectric_response": {"method": "Perturbation theory in r²SCAN+rVV10 by our DFT code, on one shifted k-point, with the ions' part from the harmonic modes at Γ. One soft mode can dominate that part in a cell.", "known_error": "These weren't checked against measurements, and defect levels in a quenched cell's gap can inflate them. In 99 chalcogenide cells the electronic constant was a median 6% above that of a method in VASP, and the static one 9%. In this cell, the program warned that the k-points may be too few for this response.", "electronic_dielectric_constant": 14.5, "static_dielectric_constant": 20.7, "mean_born_charges_e": {"As": -0.3, "Ge": 1.82, "Se": -1.95}}, "run_times": ["r²SCAN+rVV10 relaxation, perturbation theory with a field and Allen–Feldman sums in our DFT code (97 atoms): 755 s on 16 vCPUs (AMD EPYC)."]}